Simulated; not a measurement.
{"title": "First ligand exchange, on hydroxylated wurtzite ZnO(10-10), with 3.0 terminal OH, 3.0 bridging OH and 3.0 H₂O per nm²: SiH₃(NiPr₂) binds at O–H and loses NiPr₂ as HNiPr₂", "sort": "first ligand exchange", "process": "Steps of this sort occur in a precursor's half-cycle of atomic layer deposition. These molecules and this surface are one of many combinations that were calculated for comparison, and need not be a working process.", "equation": "O–H* + SiH₃(NiPr₂) → O–SiH₃* + HNiPr₂", "notation": "A star marks what is bound to the surface. NiPr₂ is diisopropylamido.", "surface": "hydroxylated wurtzite ZnO(10-10), with 3.0 terminal OH, 3.0 bridging OH and 3.0 H₂O per nm²", "molecules": ["SiH₃(NiPr₂), (diisopropylamino)silane (DIPAS)", "HNiPr₂, diisopropylamine"], "series": [{"series": "on several surfaces: SiH₃(NiPr₂) binds at X–H and loses NiPr₂ as HNiPr₂", "what_changes": "the surface", "here": "hydroxylated wurtzite ZnO(10-10), with 3.0 terminal OH, 3.0 bridging OH and 3.0 H₂O per nm²"}], "method": {"slab": "The slab was cut from the bulk crystal, with 4 bilayers, of which the lowest 2 are held. Water was partly split on it, at places that were sought with the learned potential PET-MAD and ranked in r²SCAN+rVV10. Its back has the same ending, which is held too. The cell has r²SCAN+rVV10's own lattice constants. For this record DFT relaxed all but the 88 held atoms of the slab's 176 (Zn₆₄H₃₂O₈₀), in a periodic cell of 12.90 by 10.39 Å at 90° (1.34 nm²) that is 32.5 Å high.", "dft": "Plane-wave PAW DFT in our DFT code, with a cutoff of 540 eV (around which the plane waves fade out), the Γ point alone, Gaussian smearing of 0.01 eV and a dipole correction. Each gas is one molecule in a box, at the same cutoff. Structures were converged on r²SCAN+rVV10's own forces, to 0.03 eV/Å unless a doubt says otherwise, by our optimiser, in which a learned potential only chooses the next point. Each energy is then a single point with a search for lower electronic states, magnetic ones included. The values in HSE06-D3(BJ), rev-vdW-DF2, RPBE and ωB97M-V are such single points on r²SCAN+rVV10's structures, and not those methods' own minima or saddles. RPBE has no dispersion term, so can put a state that dispersion binds, as it does a large adsorbed molecule, far too high.", "search": "Paths were searched with the potential PET-MAD (PET-MAD-S 1.6, learned from r²SCAN without spin), with D3(BJ) added. From 10 choices of reacting atoms it relaxed 282 poses with the bonds half made, tried to climb from 36 of them to saddles, and drove the bonds from 20 other starts, and found 25 paths, repeats included. The choices were of these sorts: at an OH bonded to one Zn, with that group's own hydrogen; at an OH₂ bonded to one Zn, with that group's own hydrogen; at an OH bonded to three Zn, with that group's own hydrogen; at an OH₂ bonded to one Zn, with the proton of a neighbour, an OH bonded to one Zn; at an OH bonded to three Zn, with the proton of a neighbour, an OH bonded to one Zn; at an OH bonded to one Zn, with the proton of a neighbour, an OH bonded to three Zn; at an OH bonded to one Zn, with the proton of a neighbour, an OH₂ bonded to one Zn. A second learned potential made 178 further searches for saddles and relaxed 200 poses of the adsorbed gas. The path that is given began as the second potential's proposal. 9 of the lowest paths were then tried in DFT. The record gives one that runs downhill from the gas if there is one, and otherwise the lowest, preferring those without side reactions. Each saddle has a negative curvature in DFT, and was followed down on both sides. A lower path, or another reaction altogether, may exist. Any barrier between the gas and the path's start wasn't searched for in DFT.", "zero_point_terms": "They are harmonic, from the vibrations of 13 atoms at and around the reacting bonds, with all the others held. Each is for r²SCAN+rVV10's own states, and needn't suit a method whose value is between others. None is given for a value whose free molecule isn't wholly among those atoms.", "warnings": "The optimiser's points go through the program's interface for dynamics, which can warn of a trajectory's energy whenever the search jumps to an unrelated structure. A real change of electronic state at a given structure shows against its single point, and is then listed as a doubt."}, "known_errors": ["This sort of step missed our check against measurements. Against 4 measured apparent activation energies, of silanes with silica's OH and of water with Al–CH₃, with zero-point terms added, r²SCAN+rVV10 was off by 0.27 eV on average (31% of their mean size), and too low in 2. On the same structures the error was 0.26 eV (30%) in HSE06-D3(BJ), 0.28 eV (33%) in rev-vdW-DF2, 0.48 eV (56%) in RPBE. Of 5 differences over 0.3 eV between those cases, r²SCAN+rVV10 had the right sign in 3, and was off by 0.45 eV (55%) on average. One reference was measured in supercritical CO₂, and one is our slope through two measured rates. No barrier of a metal precursor, or on a nitride, was checked. As a rough test of energies, one molecule's ligand exchanges in r²SCAN+rVV10 released this share of a whole cycle's measured heat, which includes the film's condensation: 72% for Al₂O₃.", "In 97 random steps of this kind, searched with one potential, a second search with twice the tries found a path more than 0.1 eV lower, or one with no barrier, in 16, where barriers averaged 0.9 eV. Three slower ones hadn't ended, and neither search can find a mechanism that wasn't among its routes.", "On our structures, mostly of non-metals, VASP's single points repeated 133 of r²SCAN+rVV10's barriers to 0.008 eV on average (1% of their mean size), and 159 reaction energies to 0.012 eV (1%). A finer k-mesh moved such values by under 0.01 eV on average (under 1%), and by 0.17 eV at most.", "Energies are electronic ones, extrapolated to no smearing, with no zero-point, thermal or entropy terms and no spin–orbit coupling. They hold for this slab and coverage, and the slab's size wasn't varied for this case."], "doubts": ["Some of these results are doubtful; see the notes after them."], "reacting_bonds": {"site_and_mechanism": "at an OH₂ bonded to one Zn, with that group's own hydrogen", "bonds_to_form": ["H169–N184", "Si177–O162"], "bonds_to_break": ["O162–H169"], "bonds_free_to_break_or_stay": ["Si177–N184"]}, "outcome": "Two saddles were found on the path. The path's largest rise is from intermediate 3 to the products apart.", "values": [{"quantity": "barrier, for a later part of the step", "definition": "The energy of saddle 2 less that of intermediate 1. It's the path's largest rise from a minimum to a later saddle. In rev-vdW-DF2 and RPBE, another of the path's saddles or minima gives a larger value, which is the one given.", "eV": {"r²SCAN+rVV10": 0.24, "HSE06-D3(BJ)": 0.26, "rev-vdW-DF2": 0.27, "RPBE": 0.48}, "agreement": "The slab's 3 methods with dispersion span 0.03 eV, or 13% of r²SCAN+rVV10's value.", "zero_point_term_to_add_eV": {"r²SCAN+rVV10": -0.09}}, {"quantity": "saddle's energy from the gas, for a later part of the step", "definition": "The energy of saddle 1 less that of the reactants apart. It's negative where the saddle lies below the gas's level. In HSE06-D3(BJ), rev-vdW-DF2 and RPBE, another of the path's saddles or minima gives a larger value, which is the one given.", "eV": {"r²SCAN+rVV10": -0.57, "HSE06-D3(BJ)": -0.56, "rev-vdW-DF2": -0.32, "RPBE": 0.86}, "agreement": "The slab's 3 methods with dispersion agree on the sign, and span 0.25 eV, or 44% of r²SCAN+rVV10's value. RPBE, without dispersion, has the opposite sign to r²SCAN+rVV10."}, {"quantity": "reverse barrier, for a part of the step", "definition": "The energy of saddle 1 less that of intermediate 3. It's the largest such rise on the way back from the path's end. In HSE06-D3(BJ), rev-vdW-DF2 and RPBE, another of the path's saddles or minima gives a larger value, which is the one given.", "eV": {"r²SCAN+rVV10": 0.52, "HSE06-D3(BJ)": 0.51, "rev-vdW-DF2": 0.5, "RPBE": 0.45}, "agreement": "The slab's 3 methods with dispersion span 0.02 eV, or 4% of r²SCAN+rVV10's value.", "zero_point_term_to_add_eV": {"r²SCAN+rVV10": 0.03}}, {"quantity": "largest rise", "definition": "Each method's own largest rise from one state to a later one, between the reactants and the products, among the states that it calculated. In r²SCAN+rVV10 it's from intermediate 3 to the products apart.", "eV": {"r²SCAN+rVV10": 0.85, "HSE06-D3(BJ)": 0.85, "rev-vdW-DF2": 0.77, "RPBE": 0.86}, "agreement": "The slab's 3 methods with dispersion span 0.08 eV, or 9% of r²SCAN+rVV10's value."}, {"quantity": "adsorption energy", "definition": "The energy of the adsorbed complex less that of the reactants apart. It's negative where the gas binds, before it reacts. Only places near the reacting sites were searched.", "eV": {"r²SCAN+rVV10": -0.71, "HSE06-D3(BJ)": -0.7, "rev-vdW-DF2": -0.59, "RPBE": 0.38}, "agreement": "The slab's 3 methods with dispersion agree on the sign, and span 0.12 eV, or 17% of r²SCAN+rVV10's value. RPBE, without dispersion, has the opposite sign to r²SCAN+rVV10."}, {"quantity": "reaction energy", "definition": "The energy of the products apart less that of the reactants apart. It's negative where the step releases energy. The surface after was relaxed from this path's end, and may not be in its lowest form.", "eV": {"r²SCAN+rVV10": -0.23, "HSE06-D3(BJ)": -0.22, "rev-vdW-DF2": -0.04, "RPBE": 0.22}, "agreement": "The slab's 3 methods with dispersion agree on the sign, and span 0.19 eV, or 83% of r²SCAN+rVV10's value. RPBE, without dispersion, has the opposite sign to r²SCAN+rVV10."}, {"quantity": "reaction energy to the lowest product found", "definition": "The same equation's energy, to the lowest product of a separate search over sites and conformers, which a learned potential proposed and DFT relaxed. No path to that product was calculated. This case's series take this value. Its route or site, before it relaxed: at an OH bonded to one Zn, with that group's own hydrogen. In it O164 is bonded to Si177 and Zn149; Si177 is bonded to H180, H179, H178 and O164.", "eV": {"r²SCAN+rVV10": -0.76, "HSE06-D3(BJ)": -0.79, "rev-vdW-DF2": -0.68, "RPBE": -0.64}, "agreement": "The slab's 3 methods with dispersion agree on the sign, and span 0.11 eV, or 14% of r²SCAN+rVV10's value. RPBE, without dispersion, has the same sign as r²SCAN+rVV10."}, {"quantity": "reaction energy before anything leaves", "definition": "The energy of the path's end less that of the reactants apart.", "eV": {"r²SCAN+rVV10": -0.99, "HSE06-D3(BJ)": -0.95, "rev-vdW-DF2": -0.72, "RPBE": 0.4}, "agreement": "The slab's 3 methods with dispersion agree on the sign, and span 0.27 eV, or 27% of r²SCAN+rVV10's value. RPBE, without dispersion, has the opposite sign to r²SCAN+rVV10."}, {"quantity": "desorption energy of what leaves", "definition": "The energy of the products apart less that of the path's end. It includes the surface's relaxation afterwards, and no barrier to it was searched for.", "eV": {"r²SCAN+rVV10": 0.75, "HSE06-D3(BJ)": 0.73, "rev-vdW-DF2": 0.67, "RPBE": -0.19}, "agreement": "The slab's 3 methods with dispersion agree on the sign, and span 0.08 eV, or 11% of r²SCAN+rVV10's value. RPBE, without dispersion, has the opposite sign to r²SCAN+rVV10."}], "notes": ["Where two minima follow each other on the path, the saddle between them wasn't located. They can differ in conformation or in bonding.", "The first search's path had its top at -0.57 eV from the reactants apart in r²SCAN+rVV10, and a saddle at which none of the step's bonds was clearly changing. So the search was repeated from another seed. That gave no path, so this record gives the first.", "No rate is given, since the barrier or the vibrations that were calculated don't support one."], "states": {"about": "All of these are r²SCAN+rVV10's, unless a key names another method. An atom's number is its place in the cell, and a bonded neighbour is any atom within about 1.3 times the sum of the covalent radii, which at a saddle can be a mere contact. Energies count from the surface before the step, with any arriving gas far away. An imaginary wavenumber is from DFT's curvature along a direction that the optimiser's model gave, so its size is a lower limit. Stiff vibrations are the harmonic ones above 1300 cm⁻¹, of the atoms around the reacting bonds alone. A slab's gap and edges are those of the whole thin slab at its k-points, surface states and underside included, so they aren't the material's own. Where a molecule has no bound empty level, its LUMO is a state of its box. The dipole is the whole cell's, and is positive where its positive end is on top.", "in_order": [{"state": "the surface before the step", "is": "a minimum", "lengths_Å": {"O162–H169": 1.0}, "stiff_vibrations_per_cm": [1697, 3003, 3071], "bonded_neighbours_Å": {"O162": "H169 1.00, H159 1.00, Zn141 2.02", "H169": "O162 1.00"}, "bader_charges_e": {"O162": -1.26, "H169": 0.64}, "gap_eV": {"r²SCAN+rVV10": 1.8, "HSE06-D3(BJ)": 3.14}, "band_edges_from_the_vacuum_eV": {"r²SCAN+rVV10": {"highest_filled": -5.87, "lowest_empty": -4.07}, "HSE06-D3(BJ)": {"highest_filled": -6.81, "lowest_empty": -3.67}}, "dipole_e_Å": -0.04}, {"state": "the arriving gas", "is": "a molecule of SiC₆H₁₇N", "lengths_Å": {"Si177–N184": 1.72}, "stiff_vibrations_per_cm": [1375, 1408, 2146, 2210, 2216, 3000, 3030], "bonded_neighbours_Å": {"Si177": "H179 1.48, H180 1.48, H178 1.49, N184 1.72", "N184": "C182 1.47, C185 1.47, Si177 1.72"}, "bader_charges_e": {"Si177": 2.9, "N184": -1.54}, "homo_lumo_gap_eV": {"r²SCAN+rVV10": 4.97, "HSE06-D3(BJ)": 5.33}}, {"state": "the adsorbed complex", "is": "a minimum off the path, the lowest that was found with the gas whole, which may lie at another site", "energy_eV": -0.71, "lengths_Å": {"Si177–N184": 1.74, "N184–H173": 1.96, "Si177–H173": 2.68}, "bonded_neighbours_Å": {"H173": "O164 0.98", "Si177": "H179 1.48, H180 1.48, H178 1.49, N184 1.74", "N184": "C185 1.48, C182 1.49, Si177 1.74"}, "bader_charges_e": {"H173": 0.59, "Si177": 2.89, "N184": -1.51, "sum over the atoms from the gas": 0.04}, "gap_eV": {"r²SCAN+rVV10": 1.59, "HSE06-D3(BJ)": 2.63}, "dipole_e_Å": 0.06}, {"state": "the path's start", "is": "a minimum", "energy_eV": -0.78, "lengths_Å": {"H169–N184": 1.06, "Si177–O162": 3.25, "O162–H169": 1.62, "Si177–N184": 2.03}, "bonded_neighbours_Å": {"O162": "H159 0.97, Zn141 1.92", "H169": "N184 1.06", "Si177": "H180 1.48, H179 1.48, H178 1.49, O164 1.82, N184 2.03", "N184": "H169 1.06, C185 1.50, C182 1.51, Si177 2.03"}, "bader_charges_e": {"O162": -1.26, "H169": 0.5, "Si177": 2.95, "N184": -1.25, "sum over the atoms from the gas": 0.35}, "gap_eV": {"r²SCAN+rVV10": 1.81, "HSE06-D3(BJ)": 3.14}, "dipole_e_Å": 0.42, "other_bonds_since_the_reactants": "O164–Si177 formed"}, {"state": "saddle 1", "is": "a saddle", "energy_eV": -0.57, "lengths_Å": {"H169–N184": 1.03, "Si177–O162": 2.45, "O162–H169": 1.78, "Si177–N184": 2.06}, "angles_deg": {"O162–H169–N184": 137, "Si177–N184–H169": 89, "H169–O162–Si177": 63, "N184–Si177–O162": 71}, "imaginary_wavenumber_per_cm": 126, "bonded_neighbours_Å": {"O162": "H159 0.98, Zn141 1.90", "H169": "N184 1.03", "Si177": "H179 1.48, H178 1.49, H180 1.50, O164 1.87, N184 2.06", "N184": "H169 1.03, C185 1.50, C182 1.50, Si177 2.06"}, "bader_charges_e": {"O162": -1.28, "H169": 0.46, "Si177": 2.94, "N184": -1.21}, "gap_eV": {"r²SCAN+rVV10": 1.81, "HSE06-D3(BJ)": 3.08}, "dipole_e_Å": 0.38, "other_bonds_since_the_reactants": "O164–Si177 formed"}, {"state": "intermediate 1", "is": "a minimum", "energy_eV": -0.83, "lengths_Å": {"H169–N184": 1.02, "Si177–O162": 1.84, "O162–H169": 2.14, "Si177–N184": 2.12}, "bonded_neighbours_Å": {"O162": "H159 0.99, Si177 1.84, Zn141 1.95", "H169": "N184 1.02", "Si177": "H178 1.51, H180 1.52, H179 1.53, O162 1.84, O164 1.90, N184 2.12", "N184": "H169 1.02, C182 1.50, C185 1.51, Si177 2.12"}, "bader_charges_e": {"O162": -1.41, "H169": 0.38, "Si177": 3.02, "N184": -1.13}, "gap_eV": {"r²SCAN+rVV10": 1.4, "HSE06-D3(BJ)": 2.27}, "dipole_e_Å": 0.19, "other_bonds_since_the_reactants": "O164–Si177 formed"}, {"state": "intermediate 2", "is": "a minimum", "energy_eV": -0.82, "lengths_Å": {"H169–N184": 1.02, "Si177–O162": 1.83, "O162–H169": 2.11, "Si177–N184": 2.13}, "other_bonds_since_the_reactants": "O164–Si177 formed"}, {"state": "saddle 2", "is": "a saddle", "energy_eV": -0.59, "lengths_Å": {"H169–N184": 1.01, "Si177–O162": 1.76, "O162–H169": 2.13, "Si177–N184": 3.12}, "angles_deg": {"O162–H169–N184": 131, "Si177–N184–H169": 67, "H169–O162–Si177": 95, "N184–Si177–O162": 66}, "imaginary_wavenumber_per_cm": 47, "bonded_neighbours_Å": {"O162": "H159 1.01, Si177 1.76, Zn141 1.97", "H169": "N184 1.01", "Si177": "H180 1.50, H178 1.54, H179 1.55, O162 1.76, O164 1.81", "N184": "H169 1.01, C182 1.46, C185 1.47"}, "bader_charges_e": {"O162": -1.44, "H169": 0.37, "Si177": 3.02, "N184": -1.08}, "gap_eV": {"r²SCAN+rVV10": 1.14, "HSE06-D3(BJ)": 2.14}, "dipole_e_Å": -0.23, "other_bonds_since_the_reactants": "O164–Si177 formed"}, {"state": "intermediate 3", "is": "a minimum", "energy_eV": -1.09, "lengths_Å": {"H169–N184": 1.02, "Si177–O162": 1.76, "O162–H169": 2.12, "Si177–N184": 4.02}, "bonded_neighbours_Å": {"O162": "H159 1.01, Si177 1.76, Zn141 2.02", "H169": "N184 1.02", "Si177": "H180 1.49, H179 1.53, H178 1.56, O162 1.76, O164 1.79", "N184": "H169 1.02, C182 1.47, C185 1.48"}, "bader_charges_e": {"O162": -1.45, "H169": 0.39, "Si177": 3.02, "N184": -1.07}, "gap_eV": {"r²SCAN+rVV10": 1.6, "HSE06-D3(BJ)": 2.66}, "dipole_e_Å": 0.0, "other_bonds_since_the_reactants": "O164–Si177 formed"}, {"state": "the path's end", "is": "a minimum", "energy_eV": -0.99, "lengths_Å": {"H169–N184": 1.02, "Si177–O162": 1.75, "O162–H169": 5.31, "Si177–N184": 5.37}, "bonded_neighbours_Å": {"O162": "H159 1.00, Si177 1.75, Zn141 2.00", "H169": "N184 1.02", "Si177": "H180 1.49, H179 1.53, H178 1.56, O162 1.75, O164 1.80", "N184": "H169 1.02, C182 1.47, C185 1.48"}, "bader_charges_e": {"O162": -1.44, "H169": 0.34, "Si177": 3.02, "N184": -1.04}, "gap_eV": {"r²SCAN+rVV10": 1.83, "HSE06-D3(BJ)": 2.97}, "dipole_e_Å": 0.09, "other_bonds_since_the_reactants": "O164–Si177 formed"}, {"state": "the surface after the step", "is": "a minimum", "lengths_Å": {"Si177–O162": 1.76}, "stiff_vibrations_per_cm": [1812, 1950, 2196, 3100], "bonded_neighbours_Å": {"O162": "H159 1.00, Si177 1.76, Zn141 2.00", "Si177": "H180 1.48, H179 1.53, H178 1.56, O162 1.76, O164 1.81"}, "bader_charges_e": {"O162": -1.43, "Si177": 3.02}, "gap_eV": {"r²SCAN+rVV10": 1.83, "HSE06-D3(BJ)": 3.05}, "band_edges_from_the_vacuum_eV": {"r²SCAN+rVV10": {"highest_filled": -6.19, "lowest_empty": -4.37}, "HSE06-D3(BJ)": {"highest_filled": -7.03, "lowest_empty": -3.98}}, "dipole_e_Å": -0.28, "other_bonds_since_the_reactants": "O164–Si177 formed"}, {"state": "the leaving gas", "is": "a molecule of C₆H₁₅N", "lengths_Å": {"H169–N184": 1.02}, "stiff_vibrations_per_cm": [1308, 1337, 1346, 1494, 2905, 3011, 3470], "bonded_neighbours_Å": {"H169": "N184 1.02", "N184": "H169 1.02, C185 1.46, C182 1.46"}, "bader_charges_e": {"H169": 0.33, "N184": -1.04}, "homo_lumo_gap_eV": {"r²SCAN+rVV10": 5.02, "HSE06-D3(BJ)": 5.45}}]}, "structures": {"about": "Positions in Å of the reacting groups and the atoms that hold them, with the vacuum along +z. The slab is periodic in its plane, so two bonded atoms may be printed a cell apart. The minima and saddles are r²SCAN+rVV10's.", "the path's start": "Zn141 4.90 7.80 17.87; H159 5.29 5.88 19.11; O162 5.43 6.79 19.41; O164 1.06 6.93 19.43; H169 4.75 6.82 20.88; Si177 2.42 6.90 20.64; H178 2.79 5.52 20.25; H179 3.03 8.05 19.92; H180 1.55 7.12 21.82; C181 5.12 4.57 21.68; C182 4.38 5.60 22.53; C183 3.13 5.00 23.14; N184 4.13 6.86 21.74; C185 4.57 8.07 22.49; C186 4.66 9.30 21.59; C187 3.69 8.35 23.71; H188 4.53 4.26 20.81; H189 6.07 4.97 21.31; H190 5.33 3.68 22.27; H191 5.05 5.89 23.35; H192 2.48 4.56 22.38; H193 2.54 5.73 23.70; H194 3.41 4.20 23.83; H195 5.58 7.85 22.85; H196 3.67 9.68 21.32; H197 5.20 9.07 20.67; H198 5.19 10.09 22.11; H199 3.70 7.53 24.42; H200 4.06 9.24 24.22; H201 2.66 8.54 23.41", "saddle 1": "Zn141 4.83 7.83 17.82; H159 4.76 5.80 19.00; O162 4.68 6.71 19.35; O164 1.39 6.77 19.42; H169 4.95 6.74 21.11; Si177 2.69 6.82 20.77; H178 2.93 5.38 20.55; H179 3.01 8.22 20.40; H180 1.70 6.90 21.89; C181 5.31 4.52 21.92; C182 4.60 5.57 22.78; C183 3.35 5.00 23.42; N184 4.36 6.81 21.96; C185 4.78 8.06 22.66; C186 5.22 9.14 21.67; C187 3.71 8.57 23.61; H188 4.68 4.19 21.10; H189 6.24 4.90 21.51; H190 5.55 3.64 22.54; H191 5.29 5.86 23.58; H192 2.67 4.59 22.68; H193 2.80 5.76 23.99; H194 3.63 4.20 24.11; H195 5.67 7.79 23.25; H196 4.37 9.58 21.15; H197 5.89 8.74 20.91; H198 5.74 9.93 22.21; H199 3.47 7.84 24.38; H200 4.06 9.48 24.11; H201 2.80 8.81 23.07", "saddle 2": "Zn141 4.79 7.83 17.76; H159 4.63 5.62 18.89; O162 4.47 6.56 19.23; O164 1.59 6.81 19.41; H169 5.99 6.90 20.68; Si177 3.14 6.77 20.35; H178 3.07 5.24 20.44; H179 3.36 8.28 20.07; H180 2.81 6.98 21.80; C181 6.28 4.51 21.33; C182 6.62 5.71 22.22; C183 6.21 5.45 23.66; N184 5.95 6.89 21.69; C185 6.35 8.19 22.24; C186 6.62 9.18 21.11; C187 5.28 8.74 23.18; H188 5.21 4.33 21.34; H189 6.59 4.68 20.30; H190 6.79 3.62 21.70; H191 7.72 5.84 22.21; H192 5.13 5.32 23.72; H193 6.49 6.27 24.31; H194 6.70 4.55 24.04; H195 7.28 8.06 22.82; H196 5.75 9.23 20.45; H197 7.49 8.89 20.52; H198 6.80 10.18 21.50; H199 5.01 8.02 23.95; H200 5.61 9.66 23.66; H201 4.37 8.96 22.61", "the path's end": "Zn141 4.82 7.82 17.79; H159 4.69 5.64 18.96; O162 4.56 6.57 19.33; O164 1.37 7.29 19.56; H169 9.09 7.22 22.04; Si177 3.03 6.90 20.12; H178 2.65 5.39 19.95; H179 3.29 8.36 19.75; H180 3.13 6.94 21.60; C181 8.14 4.95 22.54; C182 7.48 6.29 22.82; C183 5.98 6.20 22.64; N184 8.08 7.28 21.91; C185 7.69 8.69 22.09; C186 8.92 9.56 21.88; C187 6.58 9.09 21.12; H188 7.90 4.62 21.53; H189 9.22 5.00 22.64; H190 7.77 4.19 23.24; H191 7.69 6.58 23.87; H192 5.73 5.99 21.60; H193 5.47 7.13 22.93; H194 5.57 5.40 23.27; H195 7.33 8.84 23.12; H196 9.33 9.39 20.87; H197 9.70 9.33 22.61; H198 8.68 10.62 21.96; H199 5.71 8.44 21.19; H200 6.25 10.12 21.30; H201 6.95 9.03 20.09"}, "notes_on_the_results": {"doubts": ["At the path's start O162–H169 parted already. No saddle was located for that, and one may lie higher.", "Another proposed path, which might be lower, came to nothing in DFT. The path has a hump, at which no saddle was found.", "At saddle 2 none of the step's own bonds is clearly forming or breaking: each is either well beyond a bond's length or little changed by the unstable mode, in which H178 moves most. So it's either a very loose saddle or that of another motion on the way, such as a group's turning. Values that rest on it are this path's, and a better path may lie lower.", "This path's product lies 0.5 eV above the lowest that was found in r²SCAN+rVV10, so the rise to it is this path's alone, and the step's may be far lower.", "The barrier counts from intermediate 1, in which a bond has already changed, and which lies 0.12 eV below the whole adsorbed gas."]}, "run_times": ["search for the step's paths with the learned potential PET-MAD and D3(BJ), 2 runs (201 atoms): 5,795 to 12,833 s each on 16 vCPUs (AMD EPYC, Intel Xeon).", "first guesses at the step's saddles with the learned potential PET-MAD and D3(BJ), 2 runs (201 atoms): 657 to 746 s each on 16 vCPUs (AMD EPYC).", "searches for saddles and their ends with a learned potential, and not DFT, 6 runs (201 atoms): 40 to 398 s each on one shared H100.", "turning groups about their bonds, with no energies, 2 runs: 4 to 5 s each on 4 vCPUs (AMD EPYC, Intel Xeon).", "relaxations with a learned potential, and not DFT, 3 runs (179 to 201 atoms): 33 to 47 s each on one shared H100.", "checks of the proposed structures with the learned potential PET-MAD and D3(BJ), 3 runs (201 atoms): 123 to 599 s each on 8 vCPUs (AMD EPYC).", "r²SCAN+rVV10 relaxation in our DFT code, with the learned potential PET-MAD choosing the steps, 14 runs (176 to 201 atoms): 66 to 211 s each on 16 vCPUs (AMD EPYC, Intel Xeon).", "r²SCAN+rVV10 single point in our DFT code, with a search for lower electronic states, 21 runs (176 to 201 atoms): 72 to 192 s each on 16 vCPUs (AMD EPYC, AMD EPYC 9755, AMD EPYC 9R45, Intel Xeon, Intel Xeon 6975P-C).", "r²SCAN+rVV10 relaxation of a molecule in our DFT code, with the learned potential PET-MAD choosing the steps, 4 runs (22 to 25 atoms): 29 to 45 s each on 8 vCPUs (AMD EPYC).", "r²SCAN+rVV10 single point of a molecule in our DFT code, with a search for lower electronic states, 4 runs (22 to 25 atoms): 34 to 52 s each on 8 vCPUs (AMD EPYC, AMD EPYC 9755).", "r²SCAN+rVV10 search for saddles and their ends in our DFT code, with the learned potential PET-MAD choosing the steps, 3 runs (201 atoms): 1,877 to 12,803 s each on 16 vCPUs (AMD EPYC).", "search for the lowest product with the learned potential PET-MAD and D3(BJ) (201 atoms): 830 s on 16 vCPUs (AMD EPYC).", "rev-vdW-DF2 single point in our DFT code, with a search for lower electronic states, 3 runs (176 to 201 atoms): 49 to 198 s each on 16 vCPUs (AMD EPYC, Intel Xeon Platinum 8259CL).", "RPBE single point in our DFT code, with a search for lower electronic states, 3 runs (176 to 201 atoms): 50 to 176 s each on 16 vCPUs (AMD EPYC, Intel Xeon, Intel Xeon Platinum 8375C).", "HSE06-D3(BJ) single point in our DFT code, with a search for lower electronic states, 3 runs (176 to 201 atoms): 17 to 21 s each on one H100.", "ωB97M-V single point in our DFT code, with a search for lower electronic states, 3 runs (176 to 201 atoms): 39 to 67 s each on one H100.", "rev-vdW-DF2 single point of a molecule in our DFT code, with a search for lower electronic states, 3 runs (22 to 25 atoms): 25 to 40 s each on 8 vCPUs (AMD EPYC, AMD EPYC 9755).", "RPBE single point of a molecule in our DFT code, with a search for lower electronic states, 3 runs (22 to 25 atoms): 14 to 19 s each on 8 vCPUs (AMD EPYC, AMD EPYC 9755).", "HSE06-D3(BJ) single point of a molecule in our DFT code, with a search for lower electronic states, 2 runs (22 to 25 atoms): 13 to 15 s each on one H200.", "HSE06-D3(BJ) single point of a molecule in our DFT code, with a search for lower electronic states (22 atoms): 60 s on 8 vCPUs (AMD EPYC 9755).", "rev-vdW-DF2 single points on 7 structures in our DFT code, with a search for lower electronic states (201 atoms): 932 s on 16 vCPUs (AMD EPYC 9755).", "RPBE single points on 7 structures in our DFT code, with a search for lower electronic states (201 atoms): 605 s on 16 vCPUs (Intel Xeon).", "HSE06-D3(BJ) single points on 7 structures in our DFT code, with a search for lower electronic states (201 atoms): 159 s on one H100.", "r²SCAN+rVV10 force constants by finite differences in our DFT code, 12 runs (176 to 201 atoms): 321 to 2,262 s each on 16 vCPUs (AMD EPYC, AMD EPYC 9755, Intel Xeon, Intel Xeon 6975P-C).", "r²SCAN+rVV10 force constants by finite differences in our DFT code, 3 runs (22 to 25 atoms): 144 to 403 s each on 8 vCPUs (AMD EPYC, AMD EPYC 9755).", "ωB97M-V single point of a molecule in our DFT code, with a search for lower electronic states, 2 runs (22 to 25 atoms): 15 to 18 s each on one H200."]}